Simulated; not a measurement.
{"formula": "MnAlSi", "space_group": "I4mm", "property": "surface energy and band edges", "of": {"face": "(1 0 1)", "terminations": ["Si, with Mn at 1.00 Å beneath it as cut", "Al, with Mn at 0.92 Å beneath it as cut"]}, "method": {"name": "r²SCAN on a slab, with HSE06 for the band edges that are marked so", "program": "dft", "known_error": "In our tests on ten faces, ionisation energies were on average 0.4 eV off in HSE06 and 0.8 in r²SCAN, and up to 1.1 and 1.7 too low (MgO), and seven faces' affinities 0.3 and 0.4 eV off on average, and up to 0.9 and 1.2; the surface energy is untested."}, "notes": ["The slab has no spin, so any moment that Mn would take up at the face is left out.", "The band edges given are the crystal's own.", "The surface stress is rough: in our test on one face of a metal, it went from 0.8 to 1.9 N/m with the mesh and the thickness.", "The cut breaks 23.6 Al–Si (2.49 to 2.58 Å), 15.7 Mn–Al (2.52 Å), 15.7 Mn–Si (2.40 Å) and 7.9 Mn–Mn (3.00 Å) bonds per nm², besides 7.9 Al–Al (3.00 Å) contacts, for the two new faces together.", "The slab's two sides differ, so its energy and stress are their means, and any pair of numbers is in the order of the terminations.", "The slab is bare and stoichiometric. A learned potential (PET-OMat) chose its cut and starting positions, from which r²SCAN relaxed it, with its middle held. A reconstruction may have been missed.", "The remaining notes are on the crystal's structure and ground state.", "In an intermetallic compound, boride, carbide or silicide of a transition metal, the gap in r²SCAN can be too wide as well as too narrow."], "caution": "Some of these results are doubtful; see the notes after them.", "structure": {"cell": {"a": 2.998, "c": 7.925}, "sites": [["Mn", "2a", 0, 0, 0], ["Al", "2a", 0, 0, 0.3272], ["Si", "2a", 0, 0, 0.6419]], "relaxed_in": "r²SCAN", "starting_structure": "a calculated one from the Alexandria database", "slab": {"atoms": 24, "thickness_A": 22.4, "surface_cell": {"a": 3.0, "b": 4.49, "gamma": 109.5}}}, "values": {"mean_surface_energy_J_per_m2": 2.76, "ionisation_energy_eV": [5.0, 4.48], "electron_affinity_eV": [4.13, 3.61], "ionisation_energy_hse06_eV": [5.3, 4.65], "electron_affinity_hse06_eV": [3.25, 2.61], "work_function_eV": [4.95, 4.43], "mean_tensile_surface_stress_averaged_over_directions_N_per_m": 1.7, "outer_atoms_move_out_from_slab_middle_A": [{"Si": -0.16}, {"Al": -0.05}]}, "ground_state": {"method": "r²SCAN", "program": "dft", "energy_above_hull_meV_per_atom": 30, "magnetic_order": "none"}, "notes_on_the_results": {"notes": ["The slab has no gap, because its faces have states of their own or charge passes between them. Moments or a larger reconstruction could open a gap and lower the energy.", "HSE06 was run on a mesh that is coarse for a slab with no gap, so its band edges are less sure.", "HSE06 changes the step in potential across the face by 0.5 eV, far more than usual, so its band edges are less sure.", "Another cut of this face gives 2.75 J/m², as the mean of its two sides.", "The remaining notes are on the crystal's structure and ground state.", "The crystal lies 30 meV per atom above another structure of this formula, one from our own calculations in space group P4/nmm."]}, "run_times": {"this_property": ["The learned potential PET-OMat, first guess at the structure, which DFT may not use (3 atoms): 9 s on 4 vCPUs (AMD EPYC).", "The learned potential PET-OMat, screening and relaxations of candidate slabs, 3 runs (at most 128 atoms): from 21 s (1 face) to 82 s (12 faces) on 16 vCPUs, summing to 2.2 min.", "r²SCAN relaxation in a fixed cell, 11 runs (cell with vacuum): from 7 s (12 atoms, 169 k-points, 3 steps) to 1.9 min (48 atoms, 63 k-points, 5 steps) on 16 vCPUs (AMD EPYC), summing to 7.3 min.", "r²SCAN relaxation in a fixed cell (12 atoms, 64 k-points, cell with vacuum, 5 steps): 13 s on 4 vCPUs (AMD EPYC).", "r²SCAN single point, 14 runs: from 13 s (18 atoms, 361 k-points, cell with vacuum) to 3.0 min (48 atoms, 130 k-points, cell with vacuum) on 16 vCPUs (AMD EPYC), summing to 14 min.", "r²SCAN single point, 11 runs: from 8 s (3 atoms, 900 k-points) to 37 s (3 atoms, 8,664 k-points) on 4 vCPUs (AMD EPYC), summing to 3.6 min.", "HSE06 single point with band energies (3 atoms, 512 k-points, bands at 5 k-points): 12 s on 16 vCPUs (AMD EPYC).", "r²SCAN single point with band energies (3 atoms, 512 k-points, bands at 1 k-point): 6 s on 4 vCPUs (AMD EPYC).", "HSE06 single point, 4 runs (cell with vacuum): from 47 s (12 atoms, 49 k-points) to 26 min (36 atoms, 20 k-points) on 16 vCPUs (AMD EPYC), summing to 38 min.", "Together these used 17 vCPU-hours.", "These runs were for 4 cuts of its faces together."]}}